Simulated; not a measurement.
{"material": "amorphous SiO₂/largely crystalline HfO₂ with an oxide layer of In, at 10.9×10¹⁴ cations/cm²", "family": "thinner and thicker dipole layers between amorphous silica and largely crystalline hafnia", "design": {"dopant": "In", "codopant": null, "share": 50, "cations": 12}, "added_cations_1e14_per_cm2": {"In": 10.88}, "method": "Learned potentials made this structure. NEP89 quenched the two films, and PET-MAD relaxed them, and then, with every mass set to 25 u, melted the middle of the stack at 5000 K, held it at 3200 K for 4.5 ps, cooled it to 1400 K in 9 ps and then to 100 K, and relaxed it. r²SCAN at 500 eV (PAW, Γ point, dipole correction) then relaxed it for up to 12 steps, towards 0.12 eV/Å. Atoms tagged 0 stayed where the potentials put them, and those tagged 2 moved as one body. The undoped stacks' and crystalline oxides' values were calculated beforehand in the DFT code, with the same PAW files. A threshold shift is the vacuum step of a blank, which is the same stack with a layer of HfO₂, less this stack's. The blank's layer has as many cations as this one. What HSE06 adds to the blank is taken from a blank with eight. No cell was tested for whether bonds still join the silica to the hafnia.", "check_against_measurements": "At this dose the method failed its check. With La, Al and Y, mean shifts from the blank were 0.37 V off, where predicting no shift gives 0.29, though the three came out in the measured order. From the stack with no layer, which wasn't the check's zero, they were 0.20 V off. The measured values were interpolated or scaled from other doses, and the other elements and quantities are unchecked at this one. No measured shift was compared for In.", "limits": "There is no silicon channel, gate metal or fixed charge, and the layer was put at the interface by hand. The potentials have no explicit long-range electrostatics. PET-MAD's energies favour large dipoles more than r²SCAN's do, so it probably exaggerates differences between layers. The slab's free faces can set its gap. The melt's height is fixed by an assumed volume for each oxide, which the added thickness mostly repeats.", "note": "This is one small glass. Its step scatters from glass to glass by 0.6 to 1.2 V, depending on the layer, so only the mean of many is a prediction. A state's shares are as the DFT code divides it among the atoms, and another division would give other shares.", "zero_of_the_shifts": "The blank only adds HfO₂ to HfO₂, which should shift nothing, yet its vacuum step lies 0.41 ± 0.05 V from that of the stack with no layer, for an unknown cause. So the zero of these shifts is unsure by about that much, and those from the blank were mostly more negative than the measured ones. This layer's mean shift is negative from the blank and positive from the stack with no layer, so the calculation doesn't show which way it moves a threshold.", "threshold_shift_of_all_cells_V": {"mean": -0.212, "standard_error": 0.07, "cells": 126, "mean_from_the_stack_with_no_layer": 0.197}, "r2SCAN": {"vacuum_step_hafnia_less_silica_eV": -2.039, "slab_gap_eV": 2.81, "highest_filled_state_shares": {"Si": 0.02, "O": 0.96, "Hf": 0.0, "In": 0.02}, "lowest_empty_state_shares": {"Si": 0.02, "O": 0.55, "Hf": 0.05, "In": 0.38}, "threshold_shift_V": 0.993, "largest_force_left_eV_per_angstrom": 0.352, "dopants": {"In": {"effective_coordination_number": 5.01, "oxygen_bond_angstrom": 2.141, "share_of_its_oxygens_on_Si": 0.34, "share_of_its_oxygens_on_Hf": 0.51}}, "Si_O_Si_bridges": 42, "oxygens_on_one_Si": 12, "O_O_bonds": 0}, "structure_from_the_learned_potentials": {"cell_angstrom": [10.5, 10.5, 30.0], "elements": "Si O O Si Si Si Si O O Si Si O Si O O O O O O Si O O Si O O O O Si O Si O Si O O O O O O Si O O O Si O Si O Si Si O Si O Si Si O O Si O O O O O O O Si O Si O O O O O O O O O Hf Hf Hf O O O Hf O Hf O Hf O Hf Hf Hf O O O Hf O O Hf Hf O O Hf Hf O O O Hf O O Hf O O Hf O O O O O Hf Hf O O Hf O O Hf O O Hf Hf O O O O O O O O O O O Hf O O O In O O In In O O O In O O O O O In O O In In In O In In In O O O O In O", "tags": "000110000011010101110110011001011111011101001111100011011110010010101010121212222212222122112112112121211122111211212122112212222111211211211122111111111111111111111111111111", "positions_angstrom": [[0.76, 0.581, 5.781], [4.452, 4.374, 7.947], [8.65, 3.185, 6.67], [6.137, 9.942, 13.254], [9.864, 5.351, 10.191], [4.683, 7.5, 6.481], [5.706, 1.906, 5.874], [0.191, 9.733, 6.488], [2.17, 0.05, 5.129], [8.631, 1.666, 6.081], [7.124, 6.668, 10.689], [6.148, 6.038, 11.809], [9.533, 9.768, 7.63], [9.704, 9.894, 15.082], [4.379, 6.017, 5.868], [0.209, 4.377, 11.19], [1.183, 1.844, 6.706], [1.843, 1.159, 11.261], [0.207, 2.836, 13.599], [9.239, 9.758, 13.49], [5.341, 3.475, 5.609], [5.705, 10.049, 9.151], [6.15, 1.614, 15.673], [3.704, 10.429, 7.384], [3.813, 7.754, 7.836], [5.452, 10.145, 11.818], [0.018, 6.86, 9.895], [9.352, 4.511, 7.274], [2.787, 3.875, 5.97], [0.431, 4.243, 12.829], [4.206, 8.718, 5.49], [9.593, 6.798, 13.986], [10.212, 9.562, 9.116], [5.931, 2.927, 14.821], [0.399, 7.016, 14.943], [6.998, 8.322, 10.859], [7.197, 1.58, 5.331], [4.387, 8.092, 10.385], [3.254, 4.309, 9.123], [8.497, 5.836, 10.914], [8.646, 0.603, 7.324], [3.376, 3.546, 10.549], [1.56, 3.396, 6.918], [2.054, 3.38, 8.463], [3.333, 7.454, 9.314], [1.929, 4.768, 13.188], [0.571, 8.418, 9.928], [3.275, 1.956, 10.986], [1.994, 8.311, 9.228], [7.62, 7.162, 7.629], [9.89, 1.242, 5.088], [4.726, 0.668, 8.414], [5.631, 9.148, 10.507], [4.842, 9.001, 17.32], [8.622, 8.436, 7.626], [1.082, 10.492, 12.132], [6.965, 6.633, 9.041], [3.925, 1.271, 9.662], [4.074, 1.929, 12.376], [9.582, 4.357, 8.87], [0.354, 4.46, 6.639], [0.989, 9.05, 11.37], [4.675, 0.869, 5.154], [4.265, 4.461, 6.323], [9.998, 0.261, 12.473], [3.661, 10.243, 5.759], [3.024, 5.872, 9.529], [8.454, 5.859, 7.045], [8.151, 6.683, 14.748], [5.608, 1.663, 7.491], [7.707, 10.208, 13.302], [6.298, 7.531, 6.742], [2.308, 1.434, 20.874], [6.498, 1.578, 24.91], [7.363, 6.725, 18.898], [5.06, 1.577, 23.384], [6.192, 1.583, 19.609], [10.315, 5.072, 23.38], [6.172, 10.326, 23.097], [8.943, 5.071, 24.848], [3.646, 6.832, 22.904], [10.31, 1.576, 23.381], [2.849, 2.891, 15.309], [5.058, 8.578, 23.39], [3.644, 10.33, 22.902], [7.645, 10.325, 24.482], [8.904, 3.316, 22.896], [3.566, 7.034, 20.764], [7.648, 6.824, 24.482], [7.649, 3.321, 24.48], [2.255, 8.608, 21.097], [5.001, 4.902, 17.567], [3.687, 8.582, 24.862], [0.972, 1.774, 19.386], [7.466, 5.023, 20.865], [8.898, 6.826, 22.897], [3.513, 10.236, 20.827], [8.796, 10.398, 20.749], [1.246, 8.577, 24.909], [9.955, 5.061, 21.26], [2.395, 6.826, 24.486], [8.777, 3.387, 20.758], [6.181, 3.325, 23.089], [10.108, 1.633, 21.202], [2.385, 9.923, 19.011], [3.476, 3.191, 20.828], [0.932, 3.324, 23.089], [6.504, 5.072, 24.91], [3.569, 0.142, 17.536], [4.872, 7.162, 19.194], [7.424, 3.16, 18.925], [2.397, 3.324, 24.483], [7.725, 8.742, 17.176], [1.903, 3.801, 19.805], [0.924, 6.826, 23.096], [4.988, 10.4, 19.349], [0.922, 10.327, 23.096], [8.702, 6.723, 20.702], [2.393, 10.328, 24.486], [8.939, 8.576, 24.852], [7.59, 8.615, 20.655], [9.304, 10.228, 17.209], [3.688, 1.577, 24.858], [3.653, 3.323, 22.9], [6.385, 8.662, 19.042], [6.173, 6.827, 23.098], [1.252, 5.074, 24.909], [10.309, 8.577, 23.382], [5.064, 5.074, 23.385], [2.294, 0.038, 16.09], [10.073, 8.628, 21.145], [10.055, 6.84, 19.215], [8.895, 10.327, 22.895], [7.566, 1.602, 21.051], [4.848, 1.52, 21.294], [6.499, 8.576, 24.912], [4.33, 5.327, 14.328], [4.426, 5.111, 21.12], [1.246, 1.58, 24.91], [5.1, 1.501, 16.963], [0.873, 8.473, 19.481], [4.793, 3.07, 19.338], [3.692, 5.075, 24.854], [8.938, 1.571, 24.855], [4.141, 3.399, 13.722], [0.232, 8.852, 17.396], [10.047, 3.224, 19.089], [8.027, 6.491, 16.88], [6.142, 8.824, 15.779], [9.828, 5.362, 13.321], [7.605, 0.077, 18.936], [1.697, 10.341, 13.64], [4.095, 6.742, 17.212], [2.942, 7.549, 15.711], [4.828, 8.605, 21.272], [6.02, 6.772, 16.074], [2.151, 6.825, 19.281], [5.805, 8.436, 13.775], [1.24, 1.603, 14.95], [7.653, 1.387, 16.302], [9.399, 4.955, 17.084], [2.238, 5.708, 14.963], [0.748, 5.18, 18.572], [8.811, 2.99, 17.26], [10.195, 0.007, 19.208], [6.077, 6.299, 13.865], [3.639, 3.419, 17.194], [1.299, 8.853, 15.432], [10.334, 1.519, 16.875], [2.222, 5.086, 17.023], [5.717, 0.259, 14.701], [2.559, 1.874, 18.104], [5.984, 5.0, 19.382], [9.444, 8.173, 13.096]]}, "structure_after_r2SCAN": {"cell_angstrom": [10.5, 10.5, 30.0], "elements": "Si O O Si Si Si Si O O Si Si O Si O O O O O O Si O O Si O O O O Si O Si O Si O O O O O O Si O O O Si O Si O Si Si O Si O Si Si O O Si O O O O O O O Si O Si O O O O O O O O O Hf Hf Hf O O O Hf O Hf O Hf O Hf Hf Hf O O O Hf O O Hf Hf O O Hf Hf O O O Hf O O Hf O O Hf O O O O O Hf Hf O O Hf O O Hf O O Hf Hf O O O O O O O O O O O Hf O O O In O O In In O O O In O O O O O In O O In In In O In In In O O O O In O", "tags": "000110000011010101110110011001011111011101001111100011011110010010101010121212222212222122112112112121211122111211212122112212222111211211211122111111111111111111111111111111", "positions_angstrom": [[0.76, 0.581, 5.781], [4.452, 4.374, 7.947], [8.65, 3.185, 6.67], [6.042, 10.24, 13.09], [9.791, 5.411, 10.131], [4.683, 7.5, 6.481], [5.706, 1.906, 5.874], [0.191, 9.733, 6.488], [2.17, 0.05, 5.129], [8.631, 1.666, 6.081], [7.06, 6.711, 10.664], [6.078, 6.11, 11.792], [9.533, 9.768, 7.63], [9.665, 10.469, 14.682], [4.379, 6.017, 5.868], [0.168, 4.456, 11.098], [1.183, 1.844, 6.706], [1.837, 1.258, 11.054], [-0.046, 3.142, 13.531], [9.101, 10.127, 13.159], [5.341, 3.475, 5.609], [5.683, 10.012, 9.083], [5.987, 1.947, 15.498], [3.704, 10.429, 7.384], [3.813, 7.754, 7.836], [5.305, 10.266, 11.668], [-0.073, 6.923, 9.856], [9.352, 4.511, 7.274], [2.787, 3.875, 5.97], [0.328, 4.479, 12.713], [4.206, 8.718, 5.49], [9.46, 7.113, 13.812], [10.192, 9.617, 9.117], [5.775, 3.278, 14.682], [0.278, 7.391, 14.737], [6.928, 8.367, 10.843], [7.197, 1.58, 5.331], [4.31, 8.119, 10.381], [3.244, 4.34, 9.092], [8.42, 5.856, 10.865], [8.646, 0.603, 7.324], [3.422, 3.62, 10.527], [1.56, 3.396, 6.918], [2.054, 3.38, 8.463], [3.285, 7.468, 9.289], [1.865, 4.902, 13.043], [0.536, 8.448, 9.887], [3.291, 2.031, 10.939], [1.942, 8.31, 9.17], [7.62, 7.162, 7.629], [9.89, 1.242, 5.088], [4.726, 0.668, 8.414], [5.56, 9.172, 10.459], [4.58, 9.331, 17.186], [8.622, 8.436, 7.626], [1.03, 10.626, 11.896], [6.922, 6.664, 9.025], [3.992, 1.33, 9.66], [3.973, 2.057, 12.391], [9.582, 4.357, 8.87], [0.354, 4.46, 6.639], [0.979, 9.095, 11.319], [4.675, 0.869, 5.154], [4.265, 4.461, 6.323], [9.936, 0.461, 12.062], [3.661, 10.243, 5.759], [2.964, 5.891, 9.499], [8.454, 5.859, 7.045], [8.071, 6.85, 14.593], [5.608, 1.663, 7.491], [7.588, 10.644, 12.99], [6.298, 7.531, 6.742], [1.819, 1.879, 20.562], [6.041, 1.995, 24.583], [6.865, 7.307, 18.682], [4.603, 1.994, 23.057], [5.775, 1.991, 19.274], [9.858, 5.49, 23.053], [5.715, 10.743, 22.77], [8.486, 5.488, 24.521], [3.189, 7.25, 22.578], [9.853, 1.994, 23.054], [2.726, 3.162, 15.123], [4.6, 8.996, 23.063], [3.187, 10.747, 22.575], [7.188, 10.743, 24.155], [8.447, 3.734, 22.57], [3.027, 7.377, 20.468], [7.191, 7.242, 24.156], [7.192, 3.739, 24.153], [1.805, 9.028, 20.778], [4.771, 5.247, 17.181], [3.23, 8.999, 24.535], [0.553, 2.16, 18.969], [7.057, 5.437, 20.508], [8.441, 7.244, 22.571], [2.954, 10.704, 20.535], [8.318, 10.782, 20.428], [0.789, 8.994, 24.582], [9.539, 5.504, 20.91], [1.938, 7.244, 24.16], [8.373, 3.782, 20.424], [5.724, 3.742, 22.762], [9.659, 2.014, 20.855], [1.919, 10.369, 18.699], [3.048, 3.603, 20.496], [0.474, 3.742, 22.762], [6.047, 5.49, 24.583], [3.297, 0.542, 17.304], [4.306, 7.416, 18.921], [7.067, 3.519, 18.592], [1.94, 3.742, 24.156], [7.795, 9.215, 16.606], [1.534, 4.206, 19.372], [0.467, 7.244, 22.769], [4.433, 10.859, 19.134], [0.465, 10.745, 22.769], [8.266, 7.172, 20.377], [1.936, 10.745, 24.159], [8.482, 8.994, 24.526], [7.138, 8.971, 20.625], [9.23, 10.626, 16.724], [3.231, 1.994, 24.532], [3.196, 3.74, 22.574], [5.7, 9.048, 19.213], [5.716, 7.245, 22.772], [0.794, 5.491, 24.582], [9.852, 8.995, 23.055], [4.607, 5.491, 23.059], [2.059, 0.415, 15.85], [9.639, 9.017, 20.796], [9.5, 7.339, 18.729], [8.438, 10.745, 22.568], [7.13, 2.035, 20.732], [4.388, 1.972, 20.979], [6.042, 8.993, 24.586], [4.187, 5.67, 14.149], [3.956, 5.504, 20.852], [0.789, 1.997, 24.584], [4.987, 1.761, 16.821], [0.431, 8.91, 19.138], [4.418, 3.543, 19.044], [3.235, 5.493, 24.528], [8.481, 1.989, 24.528], [3.995, 3.723, 13.536], [0.108, 9.242, 17.018], [9.657, 3.623, 18.802], [7.963, 7.068, 16.795], [5.972, 9.258, 15.697], [9.864, 5.744, 13.099], [6.942, 0.28, 18.851], [1.594, 10.58, 13.414], [3.968, 7.11, 16.822], [2.876, 7.959, 15.311], [4.385, 8.981, 20.906], [5.937, 7.191, 15.926], [1.547, 7.171, 19.104], [5.837, 8.752, 13.685], [1.08, 1.94, 14.743], [7.52, 1.725, 16.087], [9.148, 5.353, 16.831], [2.106, 6.114, 14.654], [0.359, 5.603, 18.22], [8.518, 3.405, 16.953], [9.7, 0.373, 18.839], [6.005, 6.6, 13.804], [3.279, 3.878, 16.99], [1.228, 9.213, 15.059], [10.21, 2.006, 16.718], [1.958, 5.57, 16.72], [5.605, 0.599, 14.511], [2.333, 2.252, 17.882], [5.6, 5.421, 19.041], [9.219, 8.503, 12.959]]}, "run_times": ["melt and quench of 2 cells with the learned potential PET-MAD, 64 runs (174 atoms): 3,226 to 5,689 s each on 4 vCPUs (AMD EPYC, Intel Xeon).", "r²SCAN relaxation, 127 runs (174 atoms): 132 to 1,174 s each on 16 vCPUs (AMD EPYC, Intel Xeon).", "HSE06 single point, 4 runs (174 atoms): 539 to 1,012 s each on 16 vCPUs (AMD EPYC, Intel Xeon)."]}